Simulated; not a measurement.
{"reaction": "Pt(triaz)2 → Pt(triaz) + triaz", "what": "Loss of triaz from bis(1,3-diisopropyltriazenido)platinum as a radical, in the gas", "ligands": {"triaz": "1,3-diisopropyltriazenido"}, "about": "Each species is calculated as one uncharged molecule in vacuum, in its lowest form found, whatever its form in a real solid, liquid or vapour. Molecules are chosen to fill series, and some have never been made.", "series": ["Loss of triaz from M(triaz)2 as a radical, in the gas", "Loss of X from PtX2 as a radical, in the gas"], "method": {"program": "The DFT code, in Gaussian basis sets, with all electrons and scalar relativity (X2C).", "structures": "Shapes, conformers and spins were searched with the learned potential OrbMol-v2. The lowest few of each spin were then relaxed in PBE0-D3(BJ), which also gave the harmonic vibrations. That used x2c-TZVPPall on C and H, and the energies' basis on other atoms.", "energies": "Single points on those structures, each with a search for lower electronic states, in x2c-TZVPPall (quadruple zeta from K on) with added diffuse functions, and with no counterpoise correction. Open shells are unrestricted, and so is a singlet where that lowers it. Each species has the spin that is lowest in ωB97M-V, which is the main method. ωB97M(2) is a double hybrid. Its second-order term can fail badly for a partly filled d shell, above all in the first row.", "thermal_terms": "An ideal gas at 1 bar, of rigid rotors with PBE0-D3(BJ)'s unscaled harmonic vibrations. The entropy of modes under about 100 cm⁻¹ is damped by Grimme's formula. Only one conformer counts, so entropies and free energies of floppy molecules are rough. All the methods share these terms, and the spin–orbit shift.", "charges_and_bond_orders": "Intrinsic charges and spin populations come from the DFT code's own form of intrinsic atomic orbitals, and bond orders are Wiberg–Mayer indices in similar orbitals.", "spin_orbit_coupling": "Its shift is that of self-consistent two-component PBE0, in a triple-zeta basis with spin–orbit core potentials on heavy atoms. A light degenerate radical has its first-order lowering instead, and a free F, Cl or Br atom has its hydride's shift plus that lowering (an atom's from the DFT code's built-in PBE atom)."}, "check_against_measurements": "This reaction counts as unchecked, as the check had too few cases like it. On 30 measured transition metals' bond enthalpies (nearly all to F, Cl or methyl, and none of them to Zr or Hf), ωB97M-V is off by a mean of 18 kJ/mol (4.8%), and passes the marks that were set beforehand.", "check_of_the_search": "Of 139 random reactions that were searched again, with 2.5 times the effort and other random starts, 0 of 263 species and 2 of 32 saddles came out over 4 kJ/mol lower. The largest fall in a barrier was 41 kJ/mol (13%). The reaction enthalpies moved by a mean of 0.1 kJ/mol (0.04%). That leaves out 1 whose repeat hadn't ended.", "products_less_reactants": {"enthalpy_at_298_K_kJ_per_mol": {"ωB97M-V": 441.8, "PBE0-D3(BJ)": 434.1, "r²SCAN-D4": 420.1, "ωB97M(2)": 468.5}, "agreement": "The 4 values agree on its sign. They span 48 kJ/mol, or 11% of ωB97M-V's.", "its_parts_kJ_per_mol": {"ωB97M-V electronic energy": 456.4, "spin–orbit shift": -1.6, "PBE0-D3(BJ) zero-point energy": -15.9, "heating to 298 K": 2.9}, "PBE0-D3(BJ)_entropy_at_298_K_J_per_mol_K": 255, "ωB97M-V_Gibbs_energy_at_1_bar_kJ_per_mol": {"298 K": 366, "500 K": 314, "700 K": 264}, "D3(BJ)_dispersion's_part_of_PBE0's_value_kJ_per_mol": 34.9}, "the_broken_bond_in_PBE0-D3(BJ)": {"ligand": "triaz", "binds": "by 2 of its 2 possible donor atoms", "distances_Å": {"Pt–N": [2.026, 2.027]}, "sum_of_those_bonds'_orders": 1.0, "ligand's_intrinsic_charge_e": -0.3, "ligand's_Bader_charge_e": -0.39, "electronic_energy_to_part_the_unrelaxed_fragments_kJ_per_mol": 503, "their_relaxation_afterwards_kJ_per_mol": {"the rest": -6, "the ligand": -48}}, "ceilings_on_the_rate": {"method": "A rough ceiling, as no path was searched: the equilibrium constant, times the rate at which the two products would rejoin if every collision of hard spheres 5 Å across did so, and at most kT/h. A barrier to rejoining, a change of spin or the need to line up makes the real rate lower, perhaps by powers of ten. It's the forward rate alone, in the high-pressure limit, so a small molecule at a reactor's pressure can be far slower, and a surface far faster. The rates aren't checked against measurements, and an error of 10 kJ/mol changes one 8-fold at 300 °C. The methods share their entropies, whose error can be tenfold too, and isn't in the spread.", "200 °C": {"log10_of_the_rate_per_s": {"ωB97M-V": -25.9, "PBE0-D3(BJ)": -25.0, "r²SCAN-D4": -23.5, "ωB97M(2)": -28.8}, "spread_across_methods_in_powers_of_ten": 5.3, "in_ωB97M-V": {"set_by": "the products' parting", "ΔH_kJ_per_mol": 441, "log10_of_the_prefactor_of_exp(−ΔH/RT)_per_s": 22.8}}, "300 °C": {"log10_of_the_rate_per_s": {"ωB97M-V": -17.4, "PBE0-D3(BJ)": -16.7, "r²SCAN-D4": -15.4, "ωB97M(2)": -19.8}, "spread_across_methods_in_powers_of_ten": 4.4, "in_ωB97M-V": {"set_by": "the products' parting", "ΔH_kJ_per_mol": 440, "log10_of_the_prefactor_of_exp(−ΔH/RT)_per_s": 22.7}}, "400 °C": {"log10_of_the_rate_per_s": {"ωB97M-V": -11.5, "PBE0-D3(BJ)": -10.9, "r²SCAN-D4": -9.8, "ωB97M(2)": -13.5}, "spread_across_methods_in_powers_of_ten": 3.8, "in_ωB97M-V": {"set_by": "the products' parting", "ΔH_kJ_per_mol": 439, "log10_of_the_prefactor_of_exp(−ΔH/RT)_per_s": 22.6}}}, "species": [{"species": "Pt(triaz)2", "name": "bis(1,3-diisopropyltriazenido)platinum", "formula": "C12H28N6Pt", "spin": "singlet", "spins_tried": ["singlet", "triplet"], "starts_relaxed": {"by the learned potential": 78, "by DFT, until clearly higher": 4}, "in_PBE0-D3(BJ)": {"bonds_to_the_centre": [{"ligand": "triaz", "count": 2, "binds": "by 2 of its 2 possible donor atoms", "distances_Å": {"Pt–N": [2.026, 2.027]}, "sum_of_those_bonds'_orders": 1.0, "ligand's_intrinsic_charge_e": -0.3}], "angles_degrees": {"N–Pt–N": [60, 120, 179]}, "centre's_charge_e": {"intrinsic": 0.6, "Bader": 0.77}, "dipole_moment_D": 0.06, "highest_filled_level_eV": -5.4, "orbital_gap_eV": 4.32, "zero_point_energy_kJ_per_mol": 1078.9, "entropy_at_298_K_J_per_mol_K": 671, "strongest_harmonic_infrared_bands_[cm⁻¹,km/mol]": [[1207, 198], [1413, 131], [1420, 934], [3135, 181], [3139, 165]], "atoms_Å": "Pt 0.000 0.000 0.000; C -0.992 2.600 -2.716; C -0.906 1.106 -2.988; C -2.275 0.461 -3.102; N -0.115 0.449 -1.972; N 1.066 0.062 -2.302; N 1.591 -0.358 -1.204; C 2.879 -1.006 -1.293; C 3.842 -0.428 -0.272; C 2.732 -2.515 -1.157; H 0.002 3.047 -2.718; H -1.444 2.790 -1.741; H -1.598 3.096 -3.478; H -0.358 0.948 -3.923; H -2.185 -0.607 -3.303; H -2.840 0.586 -2.177; H -2.847 0.921 -3.909; H 3.246 -0.777 -2.299; H 4.830 -0.877 -0.384; H 3.496 -0.629 0.743; H 3.933 0.652 -0.391; H 2.275 -2.772 -0.200; H 3.705 -3.005 -1.216; H 2.095 -2.909 -1.950; C 1.665 -2.139 2.761; C 1.018 -0.797 3.050; C 2.045 0.296 3.305; N 0.126 -0.418 1.978; N -1.071 -0.074 2.299; N -1.602 0.329 1.198; C -3.015 0.628 1.216; C -3.288 1.976 0.575; C -3.809 -0.493 0.561; H 2.297 -2.080 1.875; H 2.290 -2.449 3.600; H 0.908 -2.905 2.588; H 0.377 -0.892 3.934; H 1.551 1.227 3.586; H 2.725 0.007 4.109; H 2.636 0.487 2.408; H -3.283 0.676 2.277; H -3.018 1.964 -0.481; H -2.711 2.762 1.064; H -4.348 2.224 0.648; H -3.651 -1.433 1.091; H -4.877 -0.265 0.567; H -3.493 -0.634 -0.475"}}, {"species": "Pt(triaz)", "name": "(1,3-diisopropyltriazenido)platinum", "formula": "C6H14N3Pt", "spin": "doublet", "⟨S²⟩_in_ωB97M-V": 0.758, "spins_tried": ["doublet", "quartet"], "starts_relaxed": {"by the learned potential": 46, "by DFT, until clearly higher": 6}, "in_PBE0-D3(BJ)": {"bonds_to_the_centre": [{"ligand": "triaz", "count": 1, "binds": "by 2 of its 2 possible donor atoms", "distances_Å": {"Pt–N": [2.069, 2.078]}, "sum_of_those_bonds'_orders": 1.2, "ligand's_intrinsic_charge_e": -0.22}], "angles_degrees": {"N–Pt–N": [60]}, "centre's_charge_e": {"intrinsic": 0.22, "Bader": 0.28}, "centre's_intrinsic_spin_population": 0.73, "dipole_moment_D": 0.25, "highest_filled_level_eV": -5.53, "orbital_gap_eV": 3.16, "zero_point_energy_kJ_per_mol": 533.8, "entropy_at_298_K_J_per_mol_K": 487, "strongest_harmonic_infrared_bands_[cm⁻¹,km/mol]": [[1407, 53], [1432, 576], [3048, 94], [3126, 100], [3138, 86]], "atoms_Å": "Pt 0.000 0.000 0.000; C 1.812 1.886 -2.885; C 0.852 0.738 -3.156; C 1.590 -0.549 -3.478; N -0.005 0.525 -2.011; N -1.235 0.869 -2.060; N -1.730 0.702 -0.892; C -3.150 0.868 -0.676; C -3.374 1.770 0.524; C -3.815 -0.487 -0.495; H 2.470 2.049 -3.741; H 2.431 1.659 -2.013; H 1.266 2.808 -2.683; H 0.193 1.003 -3.989; H 2.251 -0.409 -4.336; H 2.199 -0.857 -2.624; H 0.890 -1.354 -3.703; H -3.544 1.349 -1.578; H -2.923 1.327 1.415; H -4.441 1.903 0.712; H -2.922 2.749 0.366; H -4.886 -0.372 -0.322; H -3.668 -1.112 -1.377; H -3.381 -1.005 0.364"}}, {"species": "triaz", "name": "the neutral radical of the 1,3-diisopropyltriazenido ligand", "formula": "C6H14N3", "smiles": "CC(C)[N]N=NC(C)C", "spin": "doublet", "⟨S²⟩_in_ωB97M-V": 0.764}], "run_times": ["search over shapes, conformers and spins, with the learned potential OrbMol-v2, 3 runs (23 to 47 atoms): 96 to 739 s each on 4 vCPUs (AMD EPYC, Intel Xeon).", "PBE0-D3(BJ) relaxations and vibrations, in the DFT code (47 atoms): 1,499 s on 32 vCPUs (AMD EPYC).", "single points in four functionals, with PBE0's charges and bond orders, in the DFT code (47 atoms): 416 s on 32 vCPUs (AMD EPYC).", "PBE0-D3(BJ) relaxations and vibrations, in the DFT code (24 atoms): 1,530 s on 16 vCPUs (AMD EPYC).", "single points in four functionals, with PBE0's charges and bond orders, in the DFT code (24 atoms): 465 s on 16 vCPUs (AMD EPYC).", "PBE0-D3(BJ) relaxations and vibrations, in the DFT code (23 atoms): 204 s on 8 vCPUs (AMD EPYC).", "single points in four functionals, with PBE0's charges and bond orders, in the DFT code (23 atoms): 75 s on 8 vCPUs (AMD EPYC).", "PBE0 single points without and with spin–orbit coupling, in the DFT code (47 atoms): 60 s on 16 vCPUs (AMD EPYC).", "PBE0 single points without and with spin–orbit coupling, in the DFT code, 2 runs (23 to 24 atoms): 44 to 222 s each on 8 vCPUs (AMD EPYC).", "PBE0-D3(BJ) single points of the two unrelaxed fragments, in the DFT code (24 atoms): 38 s on 16 vCPUs (AMD EPYC)."]}